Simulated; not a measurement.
{"formula": "K2Hg(BrO3)2(NO3)2", "space_group": "Pnnm", "property": "band gap under pressure", "method": {"name": "r²SCAN, from cells of slightly less and more volume with the shape and atoms relaxed, at 0 K", "program": "dft", "known_error": "In our tests of r²SCAN on nine mostly stiff crystals without moments, the gap's dE/d ln V was on average 1.0 eV from the measured one and its dE/dP 7 meV per GPa, though a soft crystal's error per GPa can be many times that."}, "notes": ["The slopes leave out spin–orbit coupling, which can change them.", "The remaining notes are on the crystal's structure and ground state.", "The gap in r²SCAN is typically 20 to 30% too narrow, by our tests."], "caution": "Some of these results are doubtful; see the notes after them.", "structure": {"cell": {"a": 7.245, "b": 14.166, "c": 5.589}, "sites": [["K", "4g", 0.2511, 0.2793, 0], ["Hg", "2a", 0, 0, 0], ["N", "4g", 0.3722, 0.9142, 0], ["Br", "4g", 0.2634, 0.6165, 0], ["O", "4g", 0.1566, 0.7189, 0], ["O", "4g", 0.4726, 0.1218, 0], ["O", "8h", 0.0906, 0.1255, 0.2683], ["O", "8h", 0.2088, 0.4331, 0.3061]], "relaxed_in": "r²SCAN", "starting_structure": "a measured one from the Crystallography Open Database"}, "values": {"gap_slope_with_pressure_meV_per_GPa": 99.6, "gap_slope_with_log_volume_eV": -2.56, "least_direct_gap_slope_with_log_volume_eV": -2.36, "hydrostatic_bulk_modulus_GPa": 25.7}, "ground_state": {"method": "r²SCAN", "program": "dft", "energy_above_hull_meV_per_atom": 141, "band_gap_eV": 2.87, "band_gap_with_spin_orbit_eV": 2.86, "magnetic_order": "none"}, "notes_on_the_results": {"notes": ["With 2% less and more volume (steps of 0.02 in ln V), and the shape and atoms relaxed, the pressure changes by +0.55 and −0.48 GPa, which is a bulk modulus of 25.7 GPa. Each 1% of volume changes a by 0.44%, b by 0.27% and c by 0.29%.", "The r²SCAN gap changes by +50 meV when squeezed and by −52 meV when stretched, so dE/d ln V is −2.56 eV and dE/dP is 99.6 meV per GPa.", "The least direct gap changes by +47 meV when squeezed and by −47 meV when stretched, so its dE/d ln V is −2.36 eV and its dE/dP is 91.8 meV per GPa.", "A small strain leads to a lower energy, so the structure may be unstable, and these results are for it with its symmetry kept."]}, "run_times": {"this_property": ["r²SCAN relaxation in a fixed cell, 6 runs (38 atoms, 64 k-points): from 49 s (5 steps) to 2.0 min (8 steps) on 16 vCPUs (Intel Xeon), summing to 7.8 min.", "r²SCAN single point with band energies, 3 runs (38 atoms): from 14 s to 22 s (both of those: 16 k-points, bands at 29 k-points) on 16 vCPUs (Intel Xeon), summing to 57 s.", "Together these used 2.3 vCPU-hours."]}}